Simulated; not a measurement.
{"material": "amorphous Ge₃₄Te₆₆", "nominal_atomic_percent": {"Ge": 34.0, "Te": 66.0}, "how_its_cells_were_made": "A learned potential (a NEP) cooled 6 melts of about 100 atoms (starting temperature 1200 K) at 0.7 K/ps, under 0.3 GPa, and another, PET-MAD, annealed them. VASP, in r²SCAN+rVV10 without spin, then relaxed each glass's atoms and volume at 0 K. The melts were cooled under a load, which was chosen to bring six trial glasses near their measured densities. So fast a quench leaves more disorder than a real glass has, and the composition may really crystallise or unmix.", "cell": "Number 4 of 6. One cell's values scatter about the glass's.", "atoms_in_the_cell": {"Ge": 34, "Te": 66}, "structure": {"method": "A learned potential's quench, last relaxed in r²SCAN+rVV10 by our DFT code.", "cubic_cell_side_angstrom": 14.949, "positions_angstrom": {"Ge": [[13.32, 4.89, 9.44], [3.52, 2.3, 2.47], [2.64, 2.08, 9.67], [8.21, 12.8, 1.79], [6.22, 5.19, 2.11], [7.41, 6.27, 13.31], [5.41, 9.89, 7.76], [8.97, 8.95, 9.77], [5.05, 7.49, 10.69], [3.12, 13.55, 14.93], [11.85, 6.84, 9.77], [14.83, 11.49, 10.5], [1.92, 1.55, 13.82], [11.46, 14.53, 3.93], [4.98, 4.44, 5.42], [5.49, 1.55, 8.15], [11.59, 10.67, 2.18], [0.96, 5.75, 3.23], [8.1, 8.57, 1.74], [13.24, 13.64, 7.25], [11.29, 14.05, 10.35], [9.58, 3.91, 0.76], [7.67, 7.25, 5.17], [4.1, 13.05, 7.54], [1.75, 13.73, 8.05], [10.84, 3.2, 4.5], [9.43, 0.49, 7.4], [11.58, 6.72, 2.09], [0.64, 7.94, 10.68], [13.62, 4.05, 0.04], [2.26, 9.9, 13.71], [1.72, 6.63, 1.03], [10.37, 1.02, 13.38], [11.97, 6.39, 5.89]], "Te": [[3.93, 10.98, 5.92], [14.49, 14.95, 2.88], [7.35, 12.12, 4.13], [9.97, 9.29, 3.68], [1.18, 13.68, 10.6], [12.33, 11.72, 9.58], [9.22, 0.95, 4.8], [0.43, 12.17, 6.46], [5.98, 10.0, 2.94], [8.76, 13.58, 10.6], [12.39, 14.5, 12.66], [10.2, 4.47, 6.85], [7.88, 9.29, 7.16], [6.78, 9.28, 11.42], [4.05, 3.79, 8.21], [7.43, 10.79, 0.21], [7.18, 0.11, 1.23], [9.38, 6.33, 10.3], [14.89, 6.33, 14.17], [9.45, 11.12, 13.13], [1.15, 1.27, 7.61], [7.44, 5.22, 6.86], [2.23, 14.92, 3.74], [0.84, 5.72, 9.33], [5.84, 5.14, 11.4], [13.09, 3.17, 11.49], [10.78, 12.95, 1.26], [1.02, 7.64, 5.03], [13.51, 8.64, 4.3], [3.88, 5.24, 0.37], [10.25, 3.1, 11.8], [1.49, 3.17, 11.79], [4.39, 0.78, 14.24], [4.56, 0.42, 10.34], [7.93, 2.1, 8.8], [3.41, 12.76, 2.45], [10.94, 1.67, 0.94], [10.26, 8.57, 13.82], [13.5, 0.89, 5.35], [2.25, 3.81, 4.43], [1.12, 9.82, 8.94], [14.81, 10.75, 13.06], [7.26, 3.74, 14.55], [5.34, 11.83, 9.51], [6.12, 2.86, 3.58], [5.45, 7.57, 14.77], [13.85, 11.34, 3.35], [5.35, 14.88, 6.1], [9.19, 12.85, 7.54], [11.33, 12.39, 5.65], [13.12, 8.15, 11.65], [5.07, 6.92, 4.32], [13.54, 4.68, 2.78], [0.66, 14.26, 14.44], [11.67, 1.13, 8.56], [2.09, 9.2, 1.3], [11.16, 5.55, 14.5], [1.31, 3.08, 0.87], [11.98, 8.34, 7.69], [4.18, 7.62, 8.25], [8.07, 14.7, 13.3], [4.07, 11.71, 13.35], [9.27, 5.01, 3.11], [2.8, 7.65, 12.37], [12.58, 9.02, 0.4], [13.42, 4.27, 6.87]]}}, "density": {"method": "The volume that VASP's r²SCAN+rVV10 gave after the learned potential's quench.", "known_error": "It was about 4% under the measured density in 32 chalcogenide glasses and films.", "g_per_cm3": 5.41}, "thermal_conductivity": {"method": "Calculated by the harmonic theory of Allen and Feldman, in r²SCAN+rVV10 without spin, by our plane-wave PAW DFT code. That relaxed the cell's atoms again at its volume, to 0.003 eV/Å, and found its force constants by perturbation theory, at 300 eV and Γ. They were interpolated to 4×4×4 wavevectors, with the long-ranged forces of the Born charges. A mode's diffusivity sums its couplings to the others by the heat flux, and we gave that sum's delta function a Gaussian's standard deviation of 0.29 meV, which is four spacings of the lower half of the modes. The modes have Bose–Einstein statistics, and the structure is frozen at every temperature. Anharmonicity, the long free paths of sound waves, any electrons' heat and a film's interfaces are left out.", "known_error": "It usually reads low, and it failed its check on changes. For about 35 chalcogenide glasses and films at room temperature, it gave a median of about 0.75 of the measured value, and 0.6 to 1.15 for eight in ten. Most bulk selenides read about 0.7, as did Ge₂Sb₂Te₅, the best-measured film, while one laboratory's films and two Te-rich glasses mostly read high. It followed the changes among bulk Ge–Ga–Se glasses, but among like tellurides it did worse than assuming none. Other temperatures are unchecked, and many such glasses soften or crystallise below 600 K.", "at_300_k_w_per_m_k": 0.134, "along_x_y_and_z_at_300_k_w_per_m_k": [0.143, 0.132, 0.126], "by_temperature_w_per_m_k": {"100 K": 0.126, "150 K": 0.13, "200 K": 0.132, "250 K": 0.133, "300 K": 0.134, "400 K": 0.134, "500 K": 0.134, "600 K": 0.135}}, "dielectric_response": {"method": "Perturbation theory in r²SCAN+rVV10 by our DFT code, on one shifted k-point, with the ions' part from the harmonic modes at Γ. One soft mode can dominate that part in a cell.", "known_error": "These weren't checked against measurements, and defect levels in a quenched cell's gap can inflate them. In 99 chalcogenide cells the electronic constant was a median 6% above that of a method in VASP, and the static one 9%. In this cell, the program warned that the k-points may be too few for this response.", "electronic_dielectric_constant": 19.1, "static_dielectric_constant": 36.9, "mean_born_charges_e": {"Ge": 2.18, "Te": -1.12}}, "run_times": ["r²SCAN+rVV10 relaxation, perturbation theory with a field and Allen–Feldman sums in our DFT code (100 atoms): 2,736 s on 16 vCPUs (AMD EPYC)."]}